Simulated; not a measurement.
{"material": "amorphous SiO₂/largely crystalline HfO₂ with an oxide layer of 50% Ca and 50% Ta", "family": "dipole layers between amorphous silica and largely crystalline hafnia", "design": {"dopant": "Ta", "codopant": "Ca", "share": 50}, "added_cations_1e14_per_cm2": {"Ca": 3.63, "Ta": 3.63}, "method": "Learned potentials made this structure. NEP89 quenched the two films, and PET-MAD relaxed them, and then, with every mass set to 25 u, melted the middle of the stack at 5000 K, held it at 3200 K for 4.5 ps, cooled it to 1400 K in 9 ps and then to 100 K, and relaxed it. r²SCAN at 500 eV (PAW, Γ point, dipole correction) then relaxed it for up to 12 steps, towards 0.12 eV/Å. Atoms tagged 0 stayed where the potentials put them, and those tagged 2 moved as one body. The undoped stacks' and crystalline oxides' values were calculated beforehand in the DFT code, with the same PAW files. A threshold shift is the vacuum step of a blank, which is the same stack with a layer of HfO₂, less this stack's.", "check_against_measurements": "This method missed its check: for six elements, differences between mean shifts were 0.32 V off, where 0.25 was allowed and predicting no change gives 0.44. That supports a large change's direction, and not its size. The other quantities are unchecked. No measured shift was compared for Ca.", "limits": "There is no silicon channel, gate metal or fixed charge, and the layer was put at the interface by hand. The potentials have no explicit long-range electrostatics. PET-MAD's energies favour large dipoles more than r²SCAN's do, so it probably exaggerates differences between layers. The slab's free faces can set its gap. The melt's height is fixed by an assumed volume for each oxide, which the added thickness mostly repeats.", "note": "This is one small glass. Its step scatters from glass to glass by 0.6 to 1.2 V, depending on the layer, so only the mean of many is a prediction. A state's shares are as the DFT code divides it among the atoms, and another division would give other shares.", "zero_of_the_shifts": "The blank only adds HfO₂ to HfO₂, which should shift nothing, yet its vacuum step lies 0.26 ± 0.05 V from that of the stack with no layer, for an unknown cause. So the zero of these shifts is unsure by about that much, and those from the blank were mostly more negative than the measured ones.", "threshold_shift_of_all_cells_V": {"mean": -0.554, "standard_error": 0.076, "cells": 128, "mean_from_the_stack_with_no_layer": -0.289}, "r2SCAN": {"vacuum_step_hafnia_less_silica_eV": -2.393, "slab_gap_eV": 3.478, "highest_filled_state_shares": {"O": 0.94, "Si": 0.05, "Hf": 0.0, "Ta": 0.0, "Ca": 0.01}, "lowest_empty_state_shares": {"O": 0.4, "Si": 0.0, "Hf": 0.59, "Ta": 0.02, "Ca": 0.0}, "threshold_shift_V": 0.733, "largest_force_left_eV_per_angstrom": 0.04, "dopants": {"Ca": {"effective_coordination_number": 4.96, "oxygen_bond_angstrom": 2.388, "share_of_its_oxygens_on_Si": 0.5, "share_of_its_oxygens_on_Hf": 0.17}, "Ta": {"effective_coordination_number": 4.44, "oxygen_bond_angstrom": 1.91, "share_of_its_oxygens_on_Si": 0.12, "share_of_its_oxygens_on_Hf": 0.5}}, "Si_O_Si_bridges": 45, "oxygens_on_one_Si": 6, "O_O_bonds": 0}, "structure_from_the_learned_potentials": {"cell_angstrom": [10.5, 10.5, 29.0], "elements": "O O O O O O Si O O O O Si O Si O O O O O O Si Si O O O Si O O Si Si O O Si O O O Si Si O O O Si O Si O Si O O O O O Si Si Si O O Si Si O Si O Si O Si O O O Si O O O Si O Hf Hf O O Hf O Hf Hf O O Hf O O Hf O O O O O Hf Hf Hf O O O O O O Hf O Hf O O O Hf O Hf O Hf Hf Hf O O Hf O O O O O O Hf O O O O O O O O Hf O O O Hf Hf O O Hf Hf O O Ta Ca Ta Ta Ca O O O O Ca O O O O O O O O Ca O O Ta", "tags": "0111001010010010101010111001010000101100101101000110011100100100110111011222112211222222211111112221222212221112211111212111122211211221212221111111111111111111111111", "positions_angstrom": [[5.513, 0.102, 5.502], [9.717, 0.641, 9.821], [8.247, 3.684, 13.761], [6.356, 6.92, 10.142], [1.048, 9.253, 6.266], [4.401, 6.578, 8.39], [4.321, 3.602, 9.685], [0.268, 1.223, 5.461], [7.032, 2.506, 11.685], [9.171, 1.807, 7.447], [7.974, 6.078, 5.333], [7.791, 3.842, 12.219], [6.774, 4.021, 6.311], [9.333, 6.546, 8.075], [8.194, 0.311, 11.992], [2.059, 8.61, 8.58], [9.561, 8.816, 11.167], [5.366, 3.629, 8.393], [9.516, 6.332, 9.658], [2.837, 3.448, 8.953], [5.209, 7.655, 9.283], [8.251, 4.642, 6.112], [4.085, 5.044, 10.524], [7.456, 7.562, 12.417], [6.694, 5.05, 12.092], [6.03, 10.327, 8.516], [4.247, 4.987, 6.348], [6.48, 0.323, 9.988], [10.263, 1.562, 8.6], [2.641, 8.626, 10.099], [8.074, 7.434, 7.52], [4.642, 2.486, 6.094], [9.298, 1.867, 5.827], [9.106, 3.44, 5.39], [0.278, 0.423, 12.274], [2.879, 0.58, 6.001], [6.731, 0.896, 11.491], [10.043, 5.443, 10.921], [4.71, 0.629, 7.976], [7.489, 8.835, 5.406], [2.752, 0.728, 13.137], [4.408, 0.924, 6.386], [2.399, 7.204, 10.875], [1.852, 0.736, 11.813], [7.22, 0.104, 7.463], [3.468, 6.137, 11.531], [5.75, 8.758, 8.279], [9.016, 5.047, 7.501], [2.831, 7.26, 6.445], [1.784, 2.189, 11.075], [2.14, 9.986, 10.801], [1.318, 0.357, 6.382], [1.547, 7.996, 7.172], [1.536, 3.366, 9.962], [9.922, 6.49, 12.167], [1.024, 4.773, 10.665], [7.268, 7.373, 6.087], [4.265, 6.544, 6.768], [5.74, 0.346, 12.633], [5.257, 3.793, 6.78], [1.049, 0.831, 7.918], [6.347, 6.588, 11.739], [5.643, 7.14, 6.126], [7.098, 10.354, 5.851], [4.594, 2.521, 10.805], [4.259, 8.634, 10.163], [0.276, 7.023, 7.455], [9.581, 10.426, 11.257], [2.71, 5.496, 12.817], [0.222, 2.998, 9.113], [8.124, 0.929, 5.189], [9.092, 7.875, 12.449], [9.164, 9.937, 20.124], [0.425, 1.894, 23.38], [0.425, 7.149, 23.378], [5.678, 3.047, 23.802], [9.064, 1.934, 19.652], [5.728, 3.653, 18.288], [9.179, 8.298, 23.803], [9.176, 9.734, 22.274], [0.471, 0.758, 19.618], [0.355, 9.701, 18.137], [2.17, 8.296, 23.805], [7.425, 7.15, 23.383], [7.424, 0.644, 21.794], [3.924, 0.644, 21.792], [2.175, 4.483, 22.282], [5.676, 8.298, 23.811], [9.176, 5.856, 23.752], [5.525, 4.81, 20.05], [7.236, 7.628, 18.115], [2.031, 7.297, 19.372], [5.704, 8.946, 17.729], [2.279, 8.838, 17.736], [7.384, 0.794, 19.702], [9.223, 7.243, 19.717], [7.428, 3.371, 21.987], [3.925, 5.896, 21.797], [0.428, 5.887, 21.799], [7.482, 2.609, 17.405], [0.427, 3.361, 21.989], [3.924, 7.146, 23.383], [5.672, 0.606, 23.748], [2.174, 9.731, 22.273], [2.184, 2.012, 20.038], [0.425, 8.611, 21.98], [2.178, 5.854, 23.753], [5.677, 4.487, 22.277], [0.315, 5.801, 14.558], [3.967, 0.854, 19.649], [2.237, 9.632, 15.999], [5.675, 9.735, 22.279], [9.179, 4.485, 22.281], [7.212, 6.338, 19.718], [5.504, 7.373, 19.95], [9.444, 4.63, 20.152], [2.187, 3.405, 18.635], [5.678, 10.088, 20.124], [2.173, 3.043, 23.81], [5.863, 2.085, 19.621], [3.926, 3.369, 21.992], [0.533, 4.97, 18.088], [2.12, 4.774, 20.195], [3.861, 6.332, 19.716], [3.68, 4.951, 18.207], [9.174, 0.604, 23.747], [3.926, 8.618, 21.994], [0.424, 0.637, 21.795], [7.486, 4.808, 18.504], [4.143, 7.432, 17.673], [7.424, 5.897, 21.799], [3.953, 10.015, 18.125], [8.994, 8.75, 18.364], [9.176, 3.046, 23.807], [5.673, 5.856, 23.751], [3.949, 7.036, 14.95], [7.426, 1.9, 23.376], [0.425, 6.118, 19.808], [7.424, 8.618, 21.992], [2.174, 0.602, 23.745], [3.924, 1.896, 23.378], [9.183, 3.545, 18.396], [2.183, 10.044, 20.032], [9.28, 8.702, 13.81], [10.457, 5.865, 16.376], [0.502, 9.995, 14.519], [7.95, 2.656, 15.402], [2.112, 6.514, 14.319], [3.852, 9.367, 14.393], [5.76, 9.28, 15.845], [9.04, 4.205, 11.255], [0.517, 2.333, 18.154], [8.953, 1.144, 15.181], [7.33, 10.124, 14.314], [6.345, 2.03, 14.847], [3.889, 2.421, 18.167], [2.794, 4.752, 15.539], [4.804, 6.883, 12.198], [1.853, 8.194, 13.701], [1.698, 6.893, 16.489], [7.504, 10.144, 18.033], [9.301, 4.239, 16.368], [4.573, 2.259, 12.997], [9.567, 7.38, 16.869], [5.572, 4.724, 16.454], [4.05, 5.779, 16.402]]}, "structure_after_r2SCAN": {"cell_angstrom": [10.5, 10.5, 29.0], "elements": "O O O O O O Si O O O O Si O Si O O O O O O Si Si O O O Si O O Si Si O O Si O O O Si Si O O O Si O Si O Si O O O O O Si Si Si O O Si Si O Si O Si O Si O O O Si O O O Si O Hf Hf O O Hf O Hf Hf O O Hf O O Hf O O O O O Hf Hf Hf O O O O O O Hf O Hf O O O Hf O Hf O Hf Hf Hf O O Hf O O O O O O Hf O O O O O O O O Hf O O O Hf Hf O O Hf Hf O O Ta Ca Ta Ta Ca O O O O Ca O O O O O O O O Ca O O Ta", "tags": "0111001010010010101010111001010000101100101101000110011100100100110111011222112211222222211111112221222212221112211111212111122211211221212221111111111111111111111111", "positions_angstrom": [[5.513, 0.102, 5.502], [9.69, 0.642, 9.806], [8.25, 3.613, 13.67], [6.375, 6.916, 10.119], [1.048, 9.253, 6.266], [4.401, 6.578, 8.39], [4.323, 3.579, 9.671], [0.268, 1.223, 5.461], [7.009, 2.492, 11.62], [9.171, 1.807, 7.447], [7.974, 6.078, 5.333], [7.778, 3.818, 12.136], [6.774, 4.021, 6.311], [9.333, 6.546, 8.075], [8.168, 0.304, 11.985], [2.059, 8.61, 8.58], [9.518, 8.81, 11.122], [5.366, 3.629, 8.393], [9.508, 6.339, 9.654], [2.837, 3.448, 8.953], [5.218, 7.652, 9.272], [8.251, 4.642, 6.112], [4.125, 5.028, 10.496], [7.44, 7.565, 12.406], [6.704, 5.044, 12.066], [6.03, 10.327, 8.516], [4.247, 4.987, 6.348], [6.484, 0.303, 9.979], [10.263, 1.562, 8.6], [2.651, 8.61, 10.083], [8.074, 7.434, 7.52], [4.642, 2.486, 6.094], [9.298, 1.867, 5.827], [9.106, 3.44, 5.39], [0.257, 0.408, 12.233], [2.879, 0.58, 6.001], [6.704, 0.885, 11.466], [10.034, 5.427, 10.888], [4.71, 0.629, 7.976], [7.489, 8.835, 5.406], [2.714, 0.711, 13.108], [4.408, 0.924, 6.386], [2.414, 7.177, 10.842], [1.829, 0.724, 11.772], [7.22, 0.104, 7.463], [3.485, 6.109, 11.487], [5.75, 8.758, 8.279], [9.016, 5.047, 7.501], [2.831, 7.26, 6.445], [1.772, 2.184, 11.061], [2.142, 9.967, 10.787], [1.318, 0.357, 6.382], [1.547, 7.996, 7.172], [1.532, 3.367, 9.949], [9.894, 6.472, 12.135], [1.021, 4.77, 10.657], [7.268, 7.373, 6.087], [4.265, 6.544, 6.768], [5.699, 0.316, 12.586], [5.257, 3.793, 6.78], [1.049, 0.831, 7.918], [6.352, 6.579, 11.708], [5.643, 7.14, 6.126], [7.098, 10.354, 5.851], [4.574, 2.491, 10.788], [4.269, 8.624, 10.168], [0.276, 7.023, 7.455], [9.548, 10.417, 11.231], [2.729, 5.439, 12.755], [0.22, 2.998, 9.106], [8.124, 0.929, 5.189], [9.08, 7.863, 12.403], [9.142, 9.832, 19.852], [0.421, 1.79, 23.111], [0.422, 7.045, 23.11], [5.674, 2.943, 23.533], [9.091, 1.834, 19.469], [5.732, 3.536, 18.08], [9.175, 8.194, 23.534], [9.172, 9.63, 22.006], [0.46, 0.652, 19.347], [0.339, 9.6, 17.864], [2.166, 8.192, 23.536], [7.421, 7.046, 23.115], [7.421, 0.541, 21.525], [3.921, 0.54, 21.523], [2.172, 4.379, 22.013], [5.672, 8.194, 23.542], [9.172, 5.752, 23.483], [5.541, 4.709, 19.819], [7.229, 7.523, 17.887], [2.035, 7.195, 19.163], [5.692, 8.84, 17.544], [2.276, 8.737, 17.521], [7.391, 0.713, 19.41], [9.245, 7.142, 19.447], [7.425, 3.267, 21.718], [3.922, 5.792, 21.528], [0.425, 5.783, 21.53], [7.494, 2.436, 17.3], [0.423, 3.258, 21.721], [3.921, 7.043, 23.114], [5.669, 0.503, 23.48], [2.17, 9.628, 22.004], [2.179, 1.905, 19.743], [0.421, 8.507, 21.711], [2.174, 5.75, 23.484], [5.673, 4.383, 22.009], [0.323, 5.639, 14.37], [3.97, 0.767, 19.386], [2.268, 9.552, 15.81], [5.671, 9.631, 22.01], [9.175, 4.381, 22.012], [7.236, 6.233, 19.468], [5.52, 7.264, 19.724], [9.428, 4.547, 19.906], [2.194, 3.3, 18.341], [5.704, 9.981, 19.832], [2.17, 2.94, 23.541], [5.833, 1.983, 19.418], [3.922, 3.266, 21.724], [0.524, 4.865, 17.841], [2.113, 4.65, 19.922], [3.879, 6.236, 19.469], [3.75, 4.821, 17.999], [9.17, 0.5, 23.478], [3.922, 8.514, 21.725], [0.421, 0.533, 21.526], [7.482, 4.699, 18.262], [4.138, 7.297, 17.47], [7.42, 5.793, 21.53], [3.942, 9.907, 17.908], [8.981, 8.647, 18.095], [9.172, 2.942, 23.538], [5.67, 5.752, 23.482], [3.914, 6.943, 14.802], [7.422, 1.797, 23.107], [0.443, 6.024, 19.552], [7.421, 8.514, 21.724], [2.17, 0.498, 23.477], [3.92, 1.793, 23.109], [9.19, 3.429, 18.206], [2.159, 9.933, 19.771], [9.295, 8.686, 13.762], [10.393, 5.75, 16.153], [0.49, 10.029, 14.454], [7.952, 2.556, 15.269], [2.069, 6.506, 14.195], [3.868, 9.316, 14.169], [5.721, 9.171, 15.665], [9.031, 4.18, 11.185], [0.501, 2.227, 17.891], [8.967, 1.055, 15.057], [7.319, 10.042, 14.208], [6.342, 1.925, 14.745], [3.897, 2.305, 17.897], [2.761, 4.605, 15.471], [4.808, 6.87, 12.167], [1.816, 8.153, 13.531], [1.616, 6.842, 16.275], [7.507, 10.042, 17.755], [9.241, 4.12, 16.183], [4.52, 2.226, 12.967], [9.493, 7.275, 16.594], [5.608, 4.563, 16.201], [4.089, 5.627, 16.189]]}, "run_times": ["melt and quench of 2 cells with the learned potential PET-MAD, 64 runs (166 atoms): 2,098 to 5,606 s each on 4 vCPUs (AMD EPYC, Intel Xeon).", "r²SCAN relaxation, 128 runs (166 atoms): 123 to 838 s each on 16 vCPUs (AMD EPYC, Intel Xeon).", "HSE06 single point, 4 runs (166 atoms): 647 to 908 s each on 16 vCPUs (AMD EPYC, Intel Xeon)."]}